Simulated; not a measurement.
{"formula": "PbTe", "space_group": "Fm-3m", "property": "relaxed structure and ground state", "method": {"name": "HSEsol", "program": "dft", "in_general": "The crystal is relaxed with density functional theory in a plane-wave PAW code, using HSEsol, a hybrid of PBEsol with a quarter of exact exchange at short range, with spin. DFT starts from a learned potential's guess (PET-MAD or PET-OMat) where that lies near the starting structure, and from the starting structure too where the guess goes far. A few collinear magnetic orders are tried wherever a moment survives, and the relaxation keeps the starting symmetry unless such an order lowers it. All this is at 0 K, for perfectly ordered crystals, without zero-point energy, spin–orbit coupling, a Hubbard U or long-range dispersion forces. Here r²SCAN relaxes each crystal first and searches its magnetic orders. HSEsol then relaxes it again on a coarser k-mesh, and its energy is corrected to the usual mesh by the change that r²SCAN shows between the two. In HSE06, where we tested it, that leaves an error of about 2 meV per atom in an insulator, and up to 20 in a metal. Where both functionals give a crystal no moments and a gap of over 0.15 eV, and r²SCAN shows that the coarser mesh displaces its structure, that is corrected in the same way.", "caveats": ["Spin–orbit coupling, which is left out, may narrow or close this gap. In our tests on 186 insulators with lead, pooled over methods from PBE and r²SCAN to hybrids and G₀W₀, it took 0.3 eV off the gap in the median, and up to 1.4.", "HSEsol keeps HSE06's screening length, which HSE06's authors chose partly by its agreement with 13 solids' measured band gaps, and this crystal may have been among them."]}, "structure": {"cell": {"a": 6.441}, "sites": [["Pb", "4a", 0, 0, 0], ["Te", "4b", 0.5, 0.5, 0.5]], "relaxed_in": "HSEsol", "starting_structure": "a measured one from the Crystallography Open Database", "before_relaxation": {"space_group": "Fm-3m", "cell": {"a": 6.454}, "sites": [["Pb", "4a", 0, 0, 0], ["Te", "4b", 0.5, 0.5, 0.5]]}}, "values": {"volume_Å3_per_atom": 33.4, "density_g_per_cm3": 8.32, "formation_energy_eV_per_atom": -0.446, "band_gap_eV": 1.03, "least_direct_gap_eV": 1.03, "magnetic_order": "none"}, "measured": ["Measured at 298 K: a = 6.454 Å (Noda et al., Acta Crystallographica C, 1987; COD 9011358). The relaxed volume is 0.6% smaller."], "notes_on_the_results": {"notes": ["Relaxed PbTe: space group Fm-3m, 2 atoms in the primitive cell, 33.40 Å³ per atom, 8.32 g/cm³", "Neighbours: Pb has 6 Te at 3.22 Å [PbTe₆ octahedron]. Te has 6 Pb at 3.22 Å.", "Formation energy: −0.446 eV per atom, from fcc Pb (space group Fm-3m) and trigonal Te (space group P3_121).", "Magnetism: no moments.", "r²SCAN had relaxed the crystal to 34.90 Å³ per atom.", "Band gap (HSEsol): 1.03 eV, direct, at L. Spin–orbit coupling, which is left out, may narrow or close this gap. In our tests on 186 insulators with lead, pooled over methods from PBE and r²SCAN to hybrids and G₀W₀, it took 0.3 eV off the gap in the median, and up to 1.4. On this structure r²SCAN's gap is 0.99 eV, and direct."]}, "run_times": {"this_calculation": ["r²SCAN single point, 4 runs (2 atoms): from 1 s to 4 s (both of those: 8×8×8 k-mesh) on 4 vCPUs (Intel Xeon), summing to 10 s.", "r²SCAN relaxation (2 atoms, 5×5×5 k-mesh, 4 steps): 5 s on 4 vCPUs (Intel Xeon).", "HSEsol relaxation (2 atoms, 4×4×4 k-mesh, 4 steps): 13 s on 16 vCPUs (Intel Xeon).", "r²SCAN single point with band energies, 2 runs (2 atoms, 7×7×7 k-mesh): 3 s (bands at 72 k-points) and 7 s (bands at 4 k-points) on 4 vCPUs (Intel Xeon).", "HSEsol single point with band energies (2 atoms, 6×6×6 k-mesh, bands at 1 k-point): 21 s on 16 vCPUs (Intel Xeon).", "Together these used 11 vCPU-minutes."]}}